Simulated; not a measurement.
{"formula": "Rb3UZr2Te6", "space_group": "C2/m", "property": "a calculation that gave no result", "of": {"calculation": "relaxation and ground state"}, "method": {"name": "r²SCAN+rVV10", "program": "dft"}, "structure": {"left_out_as_possibly_compressed": true, "relaxed_in": null, "starting_structure": "a calculated one from the Alexandria database"}, "notes_on_the_results": {"notes": ["The electrons settled in another state when the bands were calculated."]}, "run_times": {"relaxation_and_ground_state": ["The learned potential PET-OMat, first guess at the structure, which DFT may not use (12 atoms): 7 s on 4 vCPUs (Intel Xeon).", "r²SCAN+rVV10 single point (12 atoms, 3×3×3 k-mesh, spin-polarised): 3.0 min on 4 vCPUs (Intel Xeon).", "r²SCAN+rVV10 single point, 17 runs (spin-polarised): from 33 s (12 atoms, 108 k-points, light settings) to 12 min (24 atoms, 54 k-points, light settings) on 16 vCPUs, summing to 57 min.", "r²SCAN+rVV10 single point (24 atoms, 147 k-points, spin-polarised): 16 min on 32 vCPUs (Intel Xeon).", "r²SCAN+rVV10 relaxation, with its SCF unconverged, 3 runs (spin-polarised): from 11 min to 14 min (both of those: 24 atoms, 60 k-points) on 16 vCPUs (Intel Xeon), summing to 38 min.", "r²SCAN+rVV10 relaxation, 3 runs (spin-polarised): from 27 min (12 atoms, 100 k-points, 9 steps) to 58 min (24 atoms, 60 k-points, 8 steps) on 32 vCPUs (Intel Xeon), summing to 2.4 h.", "r²SCAN+rVV10 relaxation (12 atoms, 240 k-points, spin-polarised, 6 steps): 15 min on 16 vCPUs (Intel Xeon).", "r²SCAN+rVV10 single point, 7 runs: from 11 s (12 atoms, 108 k-points, light settings) to 4.6 min (24 atoms, 120 k-points, spin-polarised) on 16 vCPUs, summing to 12 min.", "r²SCAN+rVV10 single point with band energies, 4 runs (12 atoms, 240 k-points, bands at 196 k-points, spin-polarised): 89 s to 5.1 min each on 16 vCPUs, summing to 15 min.", "r²SCAN+rVV10 single point with band energies (12 atoms, 240 k-points, bands at 196 k-points, spin-polarised): 4.9 min on 32 vCPUs (Intel Xeon).", "Together these used 124 vCPU-hours."]}}